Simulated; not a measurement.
{"formula": "C7H8BrNO", "space_group": "P-1", "property": "electric field gradients and quadrupole couplings", "method": {"name": "r²SCAN+rVV10", "program": "dft", "known_error": "In our tests on 74 crystals, 83 quadrupole couplings of various elements lay typically 10% from the measured ones, and within 25% four times in five, though small ones can be far off."}, "notes": ["The gradients are for atoms at rest. Vzz is the tensor's principal value of largest size. A coupling is the size of eQVzz/h, for the isotope's tabulated quadrupole moment Q (Stone, IAEA, INDC(NDS)-0833, 2021). A site's number counts its element's sites in the structure's order.", "Our tests had no ²H, and no ¹⁴N in a molecule. Where water or a CH₃, NH₃ or NH₄ group turns, a measured coupling is an average, and can be far smaller.", "The remaining notes are on the crystal's structure and ground state.", "In a crystal of molecules, the gap in r²SCAN+rVV10 was typically 35 to 45% narrower than by G₀W₀ in our tests."], "caution": "Some of these results are doubtful; see the notes after them.", "structure": {"cell": {"a": 7.626, "b": 8.921, "c": 11.355, "alpha": 75.5, "beta": 79.59, "gamma": 90.02}, "sites": [["C", "2i", 0.0226, 0.3221, 0.145], ["C", "2i", 0.0487, 0.1672, 0.1468], ["C", "2i", 0.0973, 0.9393, 0.8021], ["C", "2i", 0.1469, 0.6371, 0.8115], ["C", "2i", 0.195, 0.6983, 0.3894], ["C", "2i", 0.2239, 0.1171, 0.0905], ["C", "2i", 0.2431, 0.5571, 0.4555], ["C", "2i", 0.2656, 0.8857, 0.7642], ["C", "2i", 0.2851, 0.6443, 0.2019], ["C", "2i", 0.3052, 0.6988, 0.0645], ["C", "2i", 0.3171, 0.4533, 0.3898], ["C", "2i", 0.3416, 0.4996, 0.2599], ["C", "2i", 0.3672, 0.2973, 0.4557], ["C", "2i", 0.4273, 0.9926, 0.7148], ["H", "2i", 0.0355, 0.8701, 0.2147], ["H", "2i", 0.1322, 0.4074, 0.1083], ["H", "2i", 0.1743, 0.7065, 0.0374], ["H", "2i", 0.2094, 0.0815, 0.0069], ["H", "2i", 0.2223, 0.5274, 0.5556], ["H", "2i", 0.2698, 0.0175, 0.1531], ["H", "2i", 0.3242, 0.2121, 0.0651], ["H", "2i", 0.3116, 0.2067, 0.4217], ["H", "2i", 0.3167, 0.2753, 0.5549], ["H", "2i", 0.3691, 0.8152, 0.032], ["H", "2i", 0.3844, 0.6213, 0.0185], ["H", "2i", 0.4405, 0.0394, 0.6148], ["H", "2i", 0.4206, 0.0909, 0.7562], ["H", "2i", 0.4533, 0.0701, 0.269], ["H", "2i", 0.5121, 0.2875, 0.4404], ["H", "2i", 0.5132, 0.3463, 0.2211], ["O", "2i", 0.0856, 0.0927, 0.7932], ["O", "2i", 0.4123, 0.406, 0.1889], ["N", "2i", 0.2102, 0.7412, 0.2684], ["N", "2i", 0.2872, 0.7347, 0.7706], ["Br", "2i", 0.1055, 0.846, 0.479], ["Br", "2i", 0.1861, 0.4254, 0.8114]], "relaxed_in": "r²SCAN+rVV10", "starting_structure": "a measured one from the Crystallography Open Database"}, "values": {"sites": {"C1": {"Vzz_1e21_V_per_m2": 2.25, "asymmetry": 0.22}, "C2": {"Vzz_1e21_V_per_m2": 2.99, "asymmetry": 0.18}, "C3": {"Vzz_1e21_V_per_m2": -3.05, "asymmetry": 0.23}, "C4": {"Vzz_1e21_V_per_m2": -2.44, "asymmetry": 0.88}, "C5": {"Vzz_1e21_V_per_m2": -2.54, "asymmetry": 0.84}, "C6": {"Vzz_1e21_V_per_m2": 0.98, "asymmetry": 0.57}, "C7": {"Vzz_1e21_V_per_m2": 2.17, "asymmetry": 0.24}, "C8": {"Vzz_1e21_V_per_m2": 1.99, "asymmetry": 0.98}, "C9": {"Vzz_1e21_V_per_m2": -2.02, "asymmetry": 0.99}, "C10": {"Vzz_1e21_V_per_m2": 0.9, "asymmetry": 0.75}, "C11": {"Vzz_1e21_V_per_m2": 3.11, "asymmetry": 0.19}, "C12": {"Vzz_1e21_V_per_m2": -2.95, "asymmetry": 0.17}, "C13": {"Vzz_1e21_V_per_m2": 0.89, "asymmetry": 0.39}, "C14": {"Vzz_1e21_V_per_m2": 0.84, "asymmetry": 0.53}, "H1": {"Vzz_1e21_V_per_m2": 2.98, "asymmetry": 0.15, "isotope": "2H", "quadrupole_coupling_size_MHz": 0.206, "highest_NQR_line_MHz": 0.162}, "H2": {"Vzz_1e21_V_per_m2": 2.9, "asymmetry": 0.08, "isotope": "2H", "quadrupole_coupling_size_MHz": 0.2, "highest_NQR_line_MHz": 0.154}, "H3": {"Vzz_1e21_V_per_m2": 2.74, "asymmetry": 0.03, "isotope": "2H", "quadrupole_coupling_size_MHz": 0.19, "highest_NQR_line_MHz": 0.143}, "H4": {"Vzz_1e21_V_per_m2": 2.72, "asymmetry": 0.03, "isotope": "2H", "quadrupole_coupling_size_MHz": 0.188, "highest_NQR_line_MHz": 0.143}, "H5": {"Vzz_1e21_V_per_m2": 2.84, "asymmetry": 0.08, "isotope": "2H", "quadrupole_coupling_size_MHz": 0.196, "highest_NQR_line_MHz": 0.151}, "H6": {"Vzz_1e21_V_per_m2": 2.72, "asymmetry": 0.03, "isotope": "2H", "quadrupole_coupling_size_MHz": 0.188, "highest_NQR_line_MHz": 0.143}, "H7": {"Vzz_1e21_V_per_m2": 2.8, "asymmetry": 0.04, "isotope": "2H", "quadrupole_coupling_size_MHz": 0.194, "highest_NQR_line_MHz": 0.147}, "H8": {"Vzz_1e21_V_per_m2": 2.77, "asymmetry": 0.03, "isotope": "2H", "quadrupole_coupling_size_MHz": 0.191, "highest_NQR_line_MHz": 0.145}, "H9": {"Vzz_1e21_V_per_m2": 2.79, "asymmetry": 0.05, "isotope": "2H", "quadrupole_coupling_size_MHz": 0.192, "highest_NQR_line_MHz": 0.147}, "H10": {"Vzz_1e21_V_per_m2": 2.82, "asymmetry": 0.03, "isotope": "2H", "quadrupole_coupling_size_MHz": 0.195, "highest_NQR_line_MHz": 0.148}, "H11": {"Vzz_1e21_V_per_m2": 2.77, "asymmetry": 0.02, "isotope": "2H", "quadrupole_coupling_size_MHz": 0.191, "highest_NQR_line_MHz": 0.145}, "H12": {"Vzz_1e21_V_per_m2": 2.79, "asymmetry": 0.02, "isotope": "2H", "quadrupole_coupling_size_MHz": 0.193, "highest_NQR_line_MHz": 0.146}, "H13": {"Vzz_1e21_V_per_m2": 2.81, "asymmetry": 0.03, "isotope": "2H", "quadrupole_coupling_size_MHz": 0.194, "highest_NQR_line_MHz": 0.147}, "H14": {"Vzz_1e21_V_per_m2": 2.82, "asymmetry": 0.03, "isotope": "2H", "quadrupole_coupling_size_MHz": 0.195, "highest_NQR_line_MHz": 0.148}, "H15": {"Vzz_1e21_V_per_m2": 2.75, "asymmetry": 0.04, "isotope": "2H", "quadrupole_coupling_size_MHz": 0.19, "highest_NQR_line_MHz": 0.144}, "H16": {"Vzz_1e21_V_per_m2": 2.48, "asymmetry": 0.17, "isotope": "2H", "quadrupole_coupling_size_MHz": 0.171, "highest_NQR_line_MHz": 0.136}, "O1": {"Vzz_1e21_V_per_m2": 15.4, "asymmetry": 0.74, "isotope": "17O", "quadrupole_coupling_size_MHz": 9.51, "highest_NQR_line_MHz": 2.63}, "O2": {"Vzz_1e21_V_per_m2": 15.3, "asymmetry": 0.78, "isotope": "17O", "quadrupole_coupling_size_MHz": 9.47, "highest_NQR_line_MHz": 2.6}, "N1": {"Vzz_1e21_V_per_m2": -7.91, "asymmetry": 0.05, "isotope": "14N", "quadrupole_coupling_size_MHz": 3.91, "highest_NQR_line_MHz": 2.98}, "N2": {"Vzz_1e21_V_per_m2": -7.68, "asymmetry": 0.07, "isotope": "14N", "quadrupole_coupling_size_MHz": 3.8, "highest_NQR_line_MHz": 2.91}, "Br1": {"Vzz_1e21_V_per_m2": 71.5, "asymmetry": 0.08, "Vzz_axis": "towards a neighbouring C", "isotope": "79Br", "quadrupole_coupling_size_MHz": 534, "highest_NQR_line_MHz": 267}, "Br2": {"Vzz_1e21_V_per_m2": 73.0, "asymmetry": 0.11, "Vzz_axis": "towards a neighbouring C", "isotope": "79Br", "quadrupole_coupling_size_MHz": 545, "highest_NQR_line_MHz": 273}}}, "ground_state": {"method": "r²SCAN+rVV10", "program": "dft", "energy_above_hull_meV_per_atom": 240, "magnetic_order": "none"}, "notes_on_the_results": {"notes": ["By Löwdin's projections, Br1's p orbital along the axis of Vzz holds 1.22 electrons, and the two across it 1.94 each on average; Br2's p orbital along the axis of Vzz holds 1.20 electrons, and the two across it 1.94 each on average. These counts move charge from anions to cations, so they compare only between sites with like neighbours, and to about 0.03 electron. In our tests such counts followed large changes of a gradient, but not always those of about 10%.", "Where the asymmetry is near 1, Vzz's sign and axis say little.", "The remaining notes are on the crystal's structure and ground state.", "Its volume ends 6% smaller than in the measured structure from which it began. The calculation leaves out thermal and zero-point expansion."]}, "run_times": {"this_property": ["r²SCAN+rVV10 single point with electric field gradients (72 atoms, 60 k-points): 19 s on 16 vCPUs (AMD EPYC).", "r²SCAN+rVV10 single point (72 atoms, 60 k-points): 59 s on 16 vCPUs (Intel Xeon).", "Together these used 21 vCPU-minutes."]}}